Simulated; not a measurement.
{"formula": "In0.733Ca0.267Te", "space_group": "Fm-3m", "property": "random alloy", "of": {"alloy": "In1-xCaxTe", "x": 0.267}, "method": {"name": "r²SCAN+rVV10 on a special quasirandom cell of 60 atoms, at 0 K and without the entropy of mixing", "program": "The DFT code, and icet 4.0 for the arrangement", "known_error": "We have no test on such alloys, and in our tests on eight alloys of two metals, the mixing energy missed the measured or fitted one by 17 meV per atom on average, and by 48 in Cu–Au."}, "notes": ["In and Ca differ by an odd number of valence electrons. The cell has no spin and no defect to compensate that, where a real alloy may trap or compensate its carriers.", "Neither end member was found to have moments, and the cell was calculated without spin.", "The distances are means over each shared site's 6 nearest atoms.", "The formation energy is relative to fcc Ca, fcc In and trigonal Te."], "structure": {"cell": {"a": 6.253}, "sites": [[{"In": 0.733, "Ca": 0.267}, "4a", 0, 0, 0], ["Te", "4b", 0.5, 0.5, 0.5]], "relaxed_in": "r²SCAN+rVV10", "starting_structure": "one between the relaxed InTe and CaTe, both begun in the structure of InTe, which is a measured one from the Crystallography Open Database"}, "values": {"mixing_energy_meV_per_atom": 52.3, "interaction_parameter_eV_per_shared_site": 0.535, "formation_energy_eV_per_atom": -0.748, "density_g_per_cm3": 6.05, "volume_Å3_per_atom": 30.55, "volume_above_vegards_law_percent": 1.0, "mean_nearest_neighbour_distances_Å": {"In–Te": 3.12, "Ca–Te": 3.14}}, "ground_state": {"method": "r²SCAN+rVV10", "program": "dft", "energy_above_hull_meV_per_atom": 88}, "notes_on_the_results": {"notes": ["The cell has no gap in r²SCAN+rVV10, so HSE06 wasn't run.", "Among measured and predicted phases the hull is of InTe (R3m) and CaTe (Fm-3m), and lies 36 meV per atom below the end members in this structure, from which the mixing energy is taken.", "The mixing energy takes the end members on their usual meshes, and would be 54.8 meV per atom with them on the cell's own k-points. In our tests on small cells of metals, the k-points left errors of up to 4 meV per atom in the mixing energy.", "The structure is the supercell's average, in InTe's symmetry, and the atoms lie up to 0.12 Å from its sites. A learned potential took the relaxation's first steps, and DFT finished it."]}, "run_times": {"this_property": ["r²SCAN+rVV10 single point, 3 runs (2 atoms): from 7 s (1,024 k-points, light settings) to 9 s (5×5×5 k-mesh, spin-polarised) on 4 vCPUs (Intel Xeon), summing to 24 s.", "r²SCAN+rVV10 relaxation, 3 runs (2 atoms): from 10 s (12×12×12 k-mesh, spin-polarised, 5 steps) to 20 s (15×15×15 k-mesh, 4 steps) on 4 vCPUs, summing to 43 s.", "r²SCAN+rVV10 single point with band energies (2 atoms, 9×9×9 k-mesh, bands at 132 k-points): 8 s on 4 vCPUs (Intel Xeon).", "r²SCAN+rVV10 single point with density of states (2 atoms, 13×13×13 k-mesh): 8 s on 4 vCPUs (Intel Xeon).", "r²SCAN+rVV10+SOC single point with density of states (2 atoms, 13×13×13 k-mesh): 17 s on 4 vCPUs (Intel Xeon).", "The learned potential PET-MAD, first guess at the structure, which DFT may not use (2 atoms): 12 s on 4 vCPUs (AMD EPYC).", "r²SCAN+rVV10 single point, 5 runs (2 atoms): from 5 s (9×9×9 k-mesh) to 23 s (1,920 k-points) on 4 vCPUs, summing to 54 s.", "r²SCAN+rVV10 single point (60 atoms, 4×4×4 k-mesh): 2.2 min on 16 vCPUs (AMD EPYC).", "r²SCAN+rVV10 relaxation, 3 runs (2 atoms): from 5 s (5×5×5 k-mesh, 2 steps) to 8 s (4×4×4 k-mesh, 4 steps) on 4 vCPUs (Intel Xeon), summing to 21 s.", "r²SCAN+rVV10 relaxation (60 atoms, 3×3×3 k-mesh, 4 steps): 6.8 min on 16 vCPUs (Intel Xeon).", "r²SCAN+rVV10 single point with band energies, 4 runs (2 atoms, 5×5×5 k-mesh): from 3 s (bands at 48 k-points) to 7 s (bands at 12 k-points) on 4 vCPUs (Intel Xeon), summing to 23 s.", "The learned potential PET-MAD, relaxations of the shaken end members, with the choice of their supercell (60 atoms): 38 s on 4 vCPUs (AMD EPYC).", "icet and the learned potential PET-MAD, search for a special quasirandom structure, and its relaxation to start DFT from (60 atoms): 37 s on 4 vCPUs (AMD EPYC).", "Together these used 2.7 vCPU-hours.", "Of these, the runs added for a random alloy's supercell (methods run: r²SCAN+rVV10, a learned potential) used 2.7 vCPU-hours.", "A calculation may also rest on runs that weren't added for it.", "Its runs, timed or not, include those on its pure end members."]}}